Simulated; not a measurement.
{"series": "Loss of OMe from M(MeCp)(OMe)3 as a radical, in the gas", "what_changes": "the central atom, M", "about": "These values are gathered from the members' own records, and the series may have further members that aren't given here. A pair of members is compared in the methods that have both. The methods disagree on it if two put it in opposite orders, each by more than any stated margin, and it's otherwise too close to tell if one is within that margin. Signs are counted likewise. A percentage is null where the mean size is within the margin. Agreement between methods doesn't show that they're right.", "quantities": [{"quantity": "the reaction's enthalpy at 298 K, in kJ/mol", "methods_and_checks": ["Single points, in Gaussian bases, on PBE0-D3(BJ) structures, with shared vibrational and spin–orbit terms. CCSD(T) is in a triple-zeta basis, with MP2's correction to quadruple zeta. A member may never have been made. The check that follows covers only the members that are marked as within it. On 30 measured transition metals' bond enthalpies (nearly all to F, Cl or methyl, and none of them to Zr or Hf), ωB97M-V is off by a mean of 18 kJ/mol (4.8%), and passes the marks that were set beforehand."], "members": [{"member": "Ti(MeCp)(OMe)3", "note": "ωB97M-V's reaction energy is 34 kJ/mol below CCSD(T)'s 382 (both electronic), so the main value is unsure.", "ωB97M-V": 333.6, "PBE0-D3(BJ)": 331.2, "r²SCAN-D4": 358.0, "ωB97M(2)": 361.8, "CCSD(T)": 367.4}, {"member": "Zr(MeCp)(OMe)3", "ωB97M-V": 439.4, "PBE0-D3(BJ)": 422.3, "r²SCAN-D4": 421.8, "ωB97M(2)": 444.4, "CCSD(T)": 447.3}, {"member": "Hf(MeCp)(OMe)3", "ωB97M-V": 463.7, "PBE0-D3(BJ)": 442.5, "r²SCAN-D4": 442.5, "ωB97M(2)": 467.6, "CCSD(T)": 476.3}], "agreement": {"margin": 4.0, "all methods": {"on_each_member's_sign": {"agree": 3, "disagree": 0}, "on_each_pair's_order": {"agree": 3, "disagree": 0}}, "PBE0-D3(BJ) against ωB97M-V": {"on_each_member's_sign": {"agree": 3, "disagree": 0}, "on_each_pair's_order": {"agree": 3, "disagree": 0}, "mean_difference": -13.6, "mean_absolute_difference_as_percent_of_the_mean_size": 3.3, "mean_absolute_difference_in_changes_between_members_as_percent_of_their_mean_size": 14.5}, "r²SCAN-D4 against ωB97M-V": {"on_each_member's_sign": {"agree": 3, "disagree": 0}, "on_each_pair's_order": {"agree": 3, "disagree": 0}, "mean_difference": -4.8, "mean_absolute_difference_as_percent_of_the_mean_size": 5.1, "mean_absolute_difference_in_changes_between_members_as_percent_of_their_mean_size": 35.0}, "ωB97M(2) against ωB97M-V": {"on_each_member's_sign": {"agree": 3, "disagree": 0}, "on_each_pair's_order": {"agree": 3, "disagree": 0}, "mean_difference": 12.4, "mean_absolute_difference_as_percent_of_the_mean_size": 3.0, "mean_absolute_difference_in_changes_between_members_as_percent_of_their_mean_size": 18.7}, "CCSD(T) against ωB97M-V": {"on_each_member's_sign": {"agree": 3, "disagree": 0}, "on_each_pair's_order": {"agree": 3, "disagree": 0}, "mean_difference": 18.1, "mean_absolute_difference_as_percent_of_the_mean_size": 4.4, "mean_absolute_difference_in_changes_between_members_as_percent_of_their_mean_size": 19.9}}}, {"quantity": "the length of the bond that breaks, in Å", "methods_and_checks": ["Relaxed in PBE0-D3(BJ), in the DFT code. On 33 measured gas-phase bond lengths, PBE0-D3(BJ) is off by a mean of 0.009 Å (0.5%), and passes the marks that were set beforehand."], "members": [{"member": "Ti(MeCp)(OMe)3", "PBE0-D3(BJ)": 1.834}, {"member": "Zr(MeCp)(OMe)3", "PBE0-D3(BJ)": 1.938}, {"member": "Hf(MeCp)(OMe)3", "PBE0-D3(BJ)": 1.927}]}]}